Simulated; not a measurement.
{"formula": "TiSnSe4", "space_group": "P2/m", "property": "band gap", "method": {"name": "HSE06, without phonons or spin–orbit coupling, but for the values that name the coupling", "program": "dft", "known_error": "In our tests HSE06 closed several narrow gaps, of up to 0.3 eV, and an optical one of 0.75 eV. A zero can also be false where the real crystal has a lower symmetry."}, "notes": ["The calculation keeps the crystal's symmetry, so it could miss a gap that needs orbitals or charges to order, or atoms to pair."], "structure": {"cell": {"a": 6.558, "b": 3.678, "c": 6.522, "beta": 109.86}, "sites": [["Ti", "1a", 0, 0, 0], ["Sn", "1e", 0.5, 0.5, 0], ["Se", "2m", 0.2338, 0, 0.7486], ["Se", "2n", 0.2348, 0.5, 0.2457]], "relaxed_in": "r²SCAN+rVV10", "starting_structure": "a calculated one from the Alexandria database"}, "values": {"band_gap_eV": 0.0, "band_gap_with_spin_orbit_eV": 0.0}, "ground_state": {"method": "r²SCAN+rVV10", "program": "dft", "energy_above_hull_meV_per_atom": 69, "band_gap_eV": 0.0, "band_gap_with_spin_orbit_eV": 0.0, "magnetic_order": "none"}, "notes_on_the_results": {"notes": ["The valence and conduction bands overlap, by at least 0.21 eV.", "When HSE06 is made self-consistent with spin–orbit coupling, any gap is still under 0.05 eV."]}, "run_times": {"this_property": ["HSE06 single point with band energies (6 atoms, 96 k-points, bands at 3 k-points): 73 s on 16 vCPUs (AMD EPYC).", "HSE06 single point (6 atoms, 96 k-points): 54 s on 16 vCPUs (AMD EPYC).", "HSE06+SOC single point with band energies (6 atoms, 96 k-points, bands at 1 k-point): 19 min on 16 vCPUs (AMD EPYC).", "Together these used 5.7 vCPU-hours."]}}